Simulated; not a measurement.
{"formula": "BaGd2CuO5", "space_group": "Pnma", "property": "relaxed structure and ground state", "method": {"name": "BLYP", "program": "dft", "in_general": "The crystal is relaxed with density functional theory in a plane-wave PAW code, using BLYP, a GGA functional, with spin. DFT starts from a learned potential's guess (PET-MAD or PET-OMat) where that lies near the starting structure, and from the starting structure too where the guess goes far. A few collinear magnetic orders are tried wherever a moment survives, and the relaxation keeps the starting symmetry unless such an order lowers it. All this is at 0 K, for perfectly ordered crystals, without zero-point energy, spin–orbit coupling, a Hubbard U or long-range dispersion forces."}, "structure": {"cell": {"a": 12.498, "b": 5.825, "c": 7.475}, "sites": [["Ba", "4c", 0.0942, 0.25, 0.0664], ["Gd", "4c", 0.2146, 0.25, 0.6091], ["Gd", "4c", 0.4273, 0.25, 0.8933], ["Cu", "4c", 0.3381, 0.25, 0.2752], ["O", "4c", 0.404, 0.25, 0.5834], ["O", "8d", 0.0698, 0.5081, 0.659], ["O", "8d", 0.229, 0.0064, 0.3495]], "relaxed_in": "BLYP", "starting_structure": "a calculated one from the Materials Project", "before_relaxation": {"space_group": "Pnma", "cell": {"a": 12.377, "b": 5.767, "c": 7.337}, "sites": [["Ba", "4c", 0.0938, 0.25, 0.0722], ["Gd", "4c", 0.2124, 0.25, 0.6149], ["Gd", "4c", 0.4259, 0.25, 0.8962], ["Cu", "4c", 0.339, 0.25, 0.2835], ["O", "4c", 0.4001, 0.25, 0.5825], ["O", "8d", 0.0673, 0.5079, 0.6662], ["O", "8d", 0.2276, 0.0059, 0.3545]]}}, "values": {"volume_Å3_per_atom": 15.12, "density_g_per_cm3": 7.27, "formation_energy_eV_per_atom": -2.745, "band_gap_eV": 0.75, "least_direct_gap_eV": 0.91, "magnetic_order": "antiferromagnetic", "net_spin_moment_μB_per_formula_unit": 0.0, "largest_atomic_spin_moment_μB": 6.81}, "notes_on_the_results": {"notes": ["Relaxed BaGd₂CuO₅: space group Pnma, 36 atoms in the primitive cell, 15.12 Å³ per atom, 7.27 g/cm³", "Neighbours: Ba has 11 O at 2.63 to 3.41 Å and 2 Cu at 3.41 and 3.42 Å. Gd1 has 7 O (3 at 2.38, 2 at 2.41 and 2 at 2.44 Å). Gd2 has 7 O at 2.34 to 2.48 Å and 1 Cu at 3.06 Å. Cu has 5 O (2 at 2.02, 2 at 2.05 and 1 at 2.45 Å) and 2 Gd at 2.93 and 3.06 Å [CuO₅ square pyramid]. O1 has 2 Gd at 2.34 and 2.38 Å, 1 Cu at 2.45 Å and 3 Ba (1 at 2.63 and 2 at 2.92 Å). O2 and O3 have 1 Cu at 2.02 to 2.05 Å, 3 Gd at 2.36 to 2.48 Å and 2 Ba at 3.05 to 3.41 Å. The shortest Gd–Gd distance is 3.40 Å, Ba–Gd 3.73 Å and Ba–Ba 3.88 Å.", "Formation energy: −2.745 eV per atom, from bcc Ba (space group Im-3m), hcp Gd (space group P6_3/mmc, antiferromagnetic in BLYP, unlike the real metal), fcc Cu (space group Fm-3m) and O₂ molecules.", "Magnetism: antiferromagnetic, with no net moment. Cu spins are parallel out to 5.82 Å, and opposed in all of the Cu–Cu pairs at 6.01 Å and in all at 6.26 Å. Gd spins are opposed in all of the Gd1–Gd2 pairs at 3.40 Å and in none at 3.59 Å. The moments within atomic spheres, whose radii are about 0.4 of each atom's shortest bond and so grow with it, are Gd1 ±6.81, Gd2 ±6.79, Cu ±0.53, O2 ±0.09, O3 ±0.10 μB.", "This is the lowest state found from 59 collinear starts. On the structure relaxed from parallel spins, rougher runs with fewer k-points give the states these energies in meV per Gd or Cu atom, by the share of pairs that are opposed: this order (none of Cu–Cu at 5.23 Å, all at 6.01 Å, none at 7.48 Å and all of Gd1–Gd2 at 3.40 Å), −15.0; half of Cu–Cu at 5.23 Å, half at 6.01 Å, all at 7.48 Å and all of Gd1–Gd2 at 3.40 Å, −14.5; half of Cu–Cu at 5.23 Å, half at 6.01 Å, none at 7.48 Å and all of Gd1–Gd2 at 3.40 Å, −14.5; all of Cu–Cu at 5.23 Å, none at 6.01 Å, none at 7.48 Å and half of Gd1–Gd2 at 3.40 Å, −12.6; Cu opposed to Gd, −11.6; parallel, 0. With the full k-points, and relaxed only where that promised a gain, this state lies 15.1 meV per Gd or Cu atom below parallel spins. Relaxing this order promised next to no gain, so its structure is the one to which the parallel start relaxed. In the rougher runs, another order has nearly this one's energy, and a gap in BLYP that is about 0.3 eV narrower. The list leaves out further states, from −14.3 up.", "Band gap (BLYP): 0.75 eV, indirect, from the zone-boundary point k = (0.5, 0, 0.5) to the zone-boundary point k = (0.5, 0.5, 0.5). The least direct gap is 0.91 eV, at a point near k = (0.44, 0, 0). Here k is in the reciprocal axes of the conventional cell."]}, "run_times": {"this_calculation": ["The learned potential PET-OMat, first guess at the structure, which DFT may not use (36 atoms): 17 s on 4 vCPUs (AMD EPYC).", "BLYP single point, 19 runs (36 atoms, spin-polarised): from 30 s (24 k-points, light settings) to 2.6 min (16 k-points) on 4 vCPUs, summing to 23 min.", "BLYP single point, 46 runs (spin-polarised): from 11 s (36 atoms, 24 k-points, light settings) to 97 s (36 atoms, 105 k-points) on 16 vCPUs, summing to 23 min.", "BLYP relaxation (36 atoms, 40 k-points, spin-polarised, 7 steps): 46 s on 16 vCPUs (AMD EPYC).", "BLYP single point with band energies, 2 runs (36 atoms, 105 k-points, spin-polarised): 67 s (bands at 29 k-points) and 1.8 min (bands at 80 k-points) on 16 vCPUs (AMD EPYC).", "Together these used 8.7 vCPU-hours."]}}